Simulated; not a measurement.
{"title": "H₂O breaking the Si–Ge back bond of (*Ge)(*GeH)(*Si)Si(OH), on Si₀.₅Ge₀.₅(100)-(2×1), with one H on each dimer atom, at site 2", "sort": "cleavage of a back bond", "process": "chemical etching, by neutral molecules or atoms in a vacuum, with no ions, light or solvent", "equation": "(*Ge)(*GeH)(*Si)Si(OH) + H₂O(g) → (*GeH)(*Si)Si(OH)₂ + *GeH", "notation": "A star marks an atom that is bound to the rest of the solid, a dot a dangling bond, and (g) one molecule or atom in the gas.", "surface": "Si₀.₅Ge₀.₅(100)-(2×1), with one H on each dimer atom. On the reacting Si atom, OH took the place of H.", "molecules": ["H₂O, water"], "series": [{"series": "A molecule breaks one of a surface atom's bonds (the etchant: H₂O; the surface: Si₀.₅Ge₀.₅(100)-(2×1), with one H on each dimer atom; the site: 2; the bond: to *Ge (a back bond); the atom's end groups: (OH); the atom's bonds to the solid: 3)", "what_changes": "the proton's relay", "here": "none"}, {"series": "A molecule breaks one of a surface atom's bonds (the etchant: H₂O; the proton's relay: none; the surface: Si₀.₅Ge₀.₅(100)-(2×1), with one H on each dimer atom; the site: 2; the atom's end groups: (OH); the atom's bonds to the solid: 3; the kind of bond: one to the solid)", "what_changes": "the bond", "here": "to *Ge (a back bond)"}, {"series": "A molecule breaks one of a surface atom's bonds (the etchant: H₂O; the proton's relay: none; the surface: Si₀.₅Ge₀.₅(100)-(2×1), with one H on each dimer atom; the site: 2; the bond: to *Ge (a back bond); the atom's bonds to the solid: 3)", "what_changes": "the atom's end groups", "here": "(OH)"}, {"series": "A molecule breaks one of a surface atom's bonds (the etchant: H₂O; the proton's relay: none; the atom's end groups: (OH); the atom's bonds to the solid: 3; the kind of bond: one to the solid)", "what_changes": "the surface and its site, and where an atom has unlike bonds the one that breaks", "here": "Si₀.₅Ge₀.₅(100)-(2×1), with one H on each dimer atom; site 2; (*Ge)(*GeH)(*Si)Si(OH); bond to *Ge (a back bond)"}, {"series": "A molecule breaks one of a surface atom's bonds (the etchant: H₂O; the proton's relay: none; the surface: Si₀.₅Ge₀.₅(100)-(2×1), with one H on each dimer atom; the site: 2; the atom's end groups at first: (OH); the kind of bond: one to the solid; the earlier steps' gas: H₂O)", "what_changes": "the number of earlier steps on that atom, and where an atom has unlike bonds the one that breaks", "here": "0, (*Ge)(*GeH)(*Si)Si(OH), bond to *Ge (a back bond)"}], "method": {"slab": "The slab was cut from the bulk crystal, with 7 atomic layers and an H-capped back. The lowest 2 layers and their H are held. For this record DFT relaxed all but the 32 held atoms of the slab's 81 (Ge₂₈Si₂₈H₂₄O), in a periodic cell of 11.07 by 11.07 Å at 90° (1.22 nm²) that is 25 Å high. The cell's sides and the held atoms' places were set beforehand, with our DFT code, another plane-wave PAW code.", "dft": "Plane-wave PAW DFT in VASP 6.6.1, with a cutoff of 500 eV, a 2×2 mesh of k-points shifted from Γ by 0.5 and 0.5 of a step, Gaussian smearing of 0.01 eV and a dipole correction. Each gas is one molecule in a box, at the same cutoff. The PAW datasets are VASP's Ge_GW, Ge_d, H_GW, O_GW_new and Si, whose projectors are applied in real space on slabs. Of an element's two, the one with the d shell as valence is for its atoms in the bonds that the search named, those that leave, those bound to N, O or F before the step, and a gas's. Structures were converged on r²SCAN+rVV10's own forces, to 0.03 eV/Å unless a doubt says otherwise, by our optimiser, in which a learned potential only chooses the next point. Each energy is then a single point from a fresh start, with its total moment held at a whole number. Where a closed shell on a slab had orbitals that polarise easily, or a narrow gap, a start with opposed moments was tried too, and a triplet if that won, if the gap was narrow or, in r²SCAN+rVV10, if one atom had filled and empty levels close together. A molecule with a small gap was tried at other total moments. Other methods began from r²SCAN+rVV10's moments, and on a slab kept an open shell's total. The lowest state is given, and that search can miss a lower one. The values in HSE06-D3(BJ), rev-vdW-DF2 and RPBE are such single points on r²SCAN+rVV10's structures, and not those methods' own minima or saddles. RPBE has no dispersion term, so can put a state that dispersion binds, as it does a large adsorbed molecule, far too high. Short launches in RPBE start each run, seed its spins, and print the charges of r²SCAN+rVV10's orbitals, which they then hold still. Their energies and forces, of which VASP can warn, aren't used. HSE06's exact exchange is on VASP's coarser grid (PRECFOCK = Fast), which by an estimate puts about 1% of such cases off by 0.02 to 0.05 eV, or over 10% of a small value.", "search": "Paths were searched with the potential PET-MAD (PET-MAD-S 1.6, learned from r²SCAN without spin), with D3(BJ) added. From 1 choice of reacting atoms it relaxed 104 poses with the bonds half made, tried to climb from 10 of them to saddles, and drove the bonds from 10 other starts, and found 18 paths, repeats included. 5 of the lowest paths were then tried in DFT. The record gives one that runs downhill from the gas if there is one, and otherwise the lowest, preferring those without side reactions. Each saddle has a negative curvature in DFT, and was followed down on both sides. A lower path, or another reaction altogether, may exist. Any barrier between the gas and the path's start wasn't searched for in DFT. Beside those counts, a second search from 27 new starts, with another learned potential, offered DFT two further paths. The lowest product was also sought by a second search, from new starts.", "clusters": "A value “on a cluster” is the slab's in HSE06-D3(BJ), plus the named method's less HSE06-D3(BJ)'s on H18Ge6O2Si3, which is cut from each structure around the reacting atoms, with H on its 12 cut bonds. A gas is its own cluster. Those runs are PySCF's, all-electron and scalar-relativistic (X2C), with density fitting and no counterpoise correction. The functionals are in x2c-TZVPPall with added diffuse functions, and the VV10 and rVV10 terms are evaluated on densities that were converged without them. Whatever the cluster leaves out, such as most of a molecule's binding by dispersion, stays the hybrid's. As a test of the cut, the change from r²SCAN+rVV10 to HSE06-D3(BJ) in the barrier differs by 0.00 eV between cluster and slab, or 0% of that value. In six steps of deposition, ωB97M-V's values on a cluster lay a mean 0.07 eV (6%) from its values on the whole slab in our DFT code, mostly binding more, and 0.19 eV (25%) for one adsorption.", "zero_point_terms": "They are harmonic, from the vibrations of 14 atoms at and around the reacting bonds, with all the others held. DFT's are from central differences of 0.03 Å, which soften the turning of an X–H, so that a free H₂'s or HF's reads up to about 200i cm⁻¹. "}, "known_errors": ["Where 17 saddles from the same search were set against experiments, mostly for small molecules on silicon and metals, r²SCAN+rVV10's energy from the gas was off by 0.38 eV on average (70% of their mean size), and too low in 16. Against seven measured activation energies of eliminations from silanes, halodisilanes and germanes in the gas, r²SCAN+rVV10 with zero-point terms was off by 0.18 eV on average (8%), and missed our mark on the changes between like reactions (0.28 eV off, or about 100% of their mean size). On those molecules ωB97M-V (7%) and CCSD(T) (5%) met our marks. The highest step of one atom's removal didn't predict the measured activation energies of eight whole etches of Si and SiO₂, and missed our mark. Three of those, all by halogens or their atoms, had a stage for which no path to a stable product was found, and the other five were off by 0.8 eV on average (about 80%). These checks, and any counts of repeated searches, are from calculations in our DFT code, another code. The quickest 26 of 28 steps that were searched afresh in both codes had the same sort of outcome, though in one a search found only a part of the path. Their r²SCAN+rVV10 barriers and other energies differed by a mean 0.018 eV (under 2%), and by at most 0.05 eV but for two reaction energies (0.13 and 0.28 eV), whose searches probably found different products. The other 2 weren't compared.", "In a random 44 steps with a whole barrier, a harder search from another seed moved that by a mean 0.04 eV (3%), and lowered no highest saddle by over 0.05 eV, but in two it found only a barrier 0.3 or 0.5 eV (5 or 48%) higher. Of eight with a partial or stray path, it lowered one by 1.05 eV (75% of those barriers' mean). Of 11 with no barrier, it gave a saddle in one. ", "Energies are electronic ones, extrapolated to no smearing, with no zero-point, thermal or entropy terms and no spin–orbit coupling. They hold for this slab and coverage, and the slab's size wasn't varied for this case."], "doubts": ["The alloy is one random arrangement, with each layer half Ge and every dimer Si–Ge, whereas Ge gathers at a real face."], "reacting_bonds": {"mechanism_searched": "The reacting Si atom gains OH, and the Ge atom from which it parts gains H.", "site_and_mechanism": "directly", "bonds_to_form": ["Si49–O82", "Ge41–H83"], "bonds_to_break": ["O82–H83", "Si49–Ge41"]}, "outcome": "One saddle was found on the path.", "values": [{"quantity": "barrier", "definition": "The energy of the saddle less that of the adsorbed complex. The path itself starts 0.12 eV above the latter, and no barrier between those two was calculated.", "eV": {"r²SCAN+rVV10": 1.47, "HSE06-D3(BJ)": 1.57, "rev-vdW-DF2": 1.43, "RPBE": 1.61, "ωB97M-V on a cluster": 1.55}, "agreement": "The slab's 3 methods with dispersion span 0.14 eV, or 10% of r²SCAN+rVV10's value.", "zero_point_term_to_add_eV": {"r²SCAN+rVV10": -0.05}}, {"quantity": "saddle's energy from the gas", "definition": "The energy of the saddle less that of the reactants apart. It's negative where the saddle lies below the gas's level.", "eV": {"r²SCAN+rVV10": 0.95, "HSE06-D3(BJ)": 1.07, "rev-vdW-DF2": 0.95, "RPBE": 1.46, "ωB97M-V on a cluster": 1.08}, "agreement": "The slab's 3 methods with dispersion agree on the sign, and span 0.12 eV, or 13% of r²SCAN+rVV10's value. RPBE, without dispersion, has the same sign as r²SCAN+rVV10.", "zero_point_term_to_add_eV": {"r²SCAN+rVV10": 0.03}}, {"quantity": "reverse barrier", "definition": "The energy of the saddle less that of the path's end.", "eV": {"r²SCAN+rVV10": 1.17, "HSE06-D3(BJ)": 1.12, "rev-vdW-DF2": 1.03, "RPBE": 1.1, "ωB97M-V on a cluster": 1.29}, "agreement": "The slab's 3 methods with dispersion span 0.14 eV, or 12% of r²SCAN+rVV10's value.", "zero_point_term_to_add_eV": {"r²SCAN+rVV10": 0.01}}, {"quantity": "adsorption energy", "definition": "The energy of the adsorbed complex less that of the reactants apart. It's negative where the gas binds, before it reacts. Only places near the reacting sites were searched.", "eV": {"r²SCAN+rVV10": -0.53, "HSE06-D3(BJ)": -0.49, "rev-vdW-DF2": -0.48, "RPBE": -0.15, "ωB97M-V on a cluster": -0.47}, "agreement": "The slab's 3 methods with dispersion agree on the sign, and span 0.05 eV, or 9% of r²SCAN+rVV10's value. RPBE, without dispersion, has the same sign as r²SCAN+rVV10.", "zero_point_term_to_add_eV": {"r²SCAN+rVV10": 0.08}}, {"quantity": "reaction energy", "definition": "The energy of the path's end less that of the reactants apart. It's negative where the step releases energy. The product is the minimum in which this path ends, and may not be the lowest.", "eV": {"r²SCAN+rVV10": -0.22, "HSE06-D3(BJ)": -0.05, "rev-vdW-DF2": -0.09, "RPBE": 0.36, "ωB97M-V on a cluster": -0.21}, "agreement": "The slab's 3 methods with dispersion agree on the sign, and span 0.17 eV, or 77% of r²SCAN+rVV10's value. RPBE, without dispersion, has the opposite sign to r²SCAN+rVV10.", "zero_point_term_to_add_eV": {"r²SCAN+rVV10": 0.02}}, {"quantity": "reaction energy to the lowest product found", "definition": "The same equation's energy, to the lowest product of a separate search over sites and conformers, which a learned potential proposed and DFT relaxed. No path to that product was calculated. This case's series take this value. Its route or site: directly. In it Ge41 is bonded to H83, Ge36, Ge33 and Ge56; Si49 is bonded to O82, O80, Ge52 and Si42; O82 is bonded to H84 and Si49; H83 is bonded to Ge41.", "eV": {"r²SCAN+rVV10": -0.27, "HSE06-D3(BJ)": -0.1, "rev-vdW-DF2": -0.14, "RPBE": 0.33}, "agreement": "The slab's 3 methods with dispersion agree on the sign, and span 0.17 eV, or 63% of r²SCAN+rVV10's value. RPBE, without dispersion, has the opposite sign to r²SCAN+rVV10."}], "rate_constants": {"about": "log₁₀ of rates in s⁻¹ over one saddle at one site, by harmonic transition-state theory. Each takes its method's energies, and r²SCAN+rVV10's quantum vibrations of the atoms that the zero-point terms cover, with those under 50 cm⁻¹ raised to that. The spread is that of the methods with dispersion. It isn't the whole error, since tunnelling, other paths, anharmonic motion and the other atoms' entropy are left out. None is given where a barrier is too low for the theory, or from a molecule that the method binds by under 3kT. They haven't been checked against measurements, and aren't rates of growth or etching.", "tables": [{"of": "From the gas over the saddle. It's for a free site and an ideal gas at 1 Torr, and holds while adsorbed molecules mostly desorb again. None is given where they would mostly fill the site.", "rates": [{"celsius": 25, "log10_per_second": {"r²SCAN+rVV10": -14.3, "HSE06-D3(BJ)": -16.4, "rev-vdW-DF2": -14.3, "RPBE": -22.9, "ωB97M-V on a cluster": -16.5}, "spread_in_decades": 2.2}, {"celsius": 250, "log10_per_second": {"r²SCAN+rVV10": -7.5, "HSE06-D3(BJ)": -8.7, "rev-vdW-DF2": -7.5, "RPBE": -12.4, "ωB97M-V on a cluster": -8.8}, "spread_in_decades": 1.3}, {"celsius": 600, "log10_per_second": {"r²SCAN+rVV10": -3.8, "HSE06-D3(BJ)": -4.5, "rev-vdW-DF2": -3.8, "RPBE": -6.7, "ωB97M-V on a cluster": -4.5}, "spread_in_decades": 0.7}]}, {"of": "From the adsorbed complex over the saddle. The molecule can desorb instead, so this doesn't rank gases by how readily they react.", "rates": [{"celsius": 25, "log10_per_second": {"r²SCAN+rVV10": -12.6, "HSE06-D3(BJ)": -14.2, "rev-vdW-DF2": -11.9, "RPBE": null, "ωB97M-V on a cluster": -13.9}, "spread_in_decades": 2.3}, {"celsius": 250, "log10_per_second": {"r²SCAN+rVV10": -2.5, "HSE06-D3(BJ)": -3.4, "rev-vdW-DF2": -2.1, "RPBE": null, "ωB97M-V on a cluster": -3.3}, "spread_in_decades": 1.3}, {"celsius": 600, "log10_per_second": {"r²SCAN+rVV10": 2.9, "HSE06-D3(BJ)": 2.3, "rev-vdW-DF2": 3.1, "RPBE": null, "ωB97M-V on a cluster": 2.4}, "spread_in_decades": 0.8}]}, {"of": "Backwards from the path's end over the saddle.", "rates": [{"celsius": 25, "log10_per_second": {"r²SCAN+rVV10": -7.3, "HSE06-D3(BJ)": -6.6, "rev-vdW-DF2": -5.1, "RPBE": -6.2, "ωB97M-V on a cluster": -9.4}, "spread_in_decades": 4.3}, {"celsius": 250, "log10_per_second": {"r²SCAN+rVV10": 1.3, "HSE06-D3(BJ)": 1.7, "rev-vdW-DF2": 2.5, "RPBE": 1.9, "ωB97M-V on a cluster": 0.1}, "spread_in_decades": 2.4}, {"celsius": 600, "log10_per_second": {"r²SCAN+rVV10": 5.8, "HSE06-D3(BJ)": 6.1, "rev-vdW-DF2": 6.6, "RPBE": 6.2, "ωB97M-V on a cluster": 5.1}, "spread_in_decades": 1.5}]}]}, "states": {"about": "All of these are r²SCAN+rVV10's, unless a key names another method. An atom's number is its place in the cell, and a bonded neighbour is any atom within about 1.3 times the sum of the covalent radii, which at a saddle can be a mere contact. Energies count from the surface before the step, with any arriving gas far away. An imaginary wavenumber is from DFT's curvature along a direction that the optimiser's model gave, so its size is roughly a lower limit. Stiff vibrations are the harmonic ones above 1300 cm⁻¹, of the atoms around the reacting bonds alone. A slab's gap and edges are those of the whole thin slab at its k-points, surface states and underside included, so they aren't the material's own. Those points omit Γ, so they can overstate even the slab's gap, and serve only to compare states. Where a molecule has no bound empty level, its LUMO is a state of its box. The dipole is the whole cell's, and is positive where its positive end is on top. Bader's charges are left out where their basins were doubtful, and on a slab with covalent bonds between like atoms, where their signs can mislead. Hirshfeld's are on another scale, and are usually several times smaller. ", "in_order": [{"state": "the surface before the step", "is": "a minimum", "lengths_Å": {"Si49–Ge41": 2.4}, "stiff_vibrations_per_cm": [2063, 2070, 3816], "bonded_neighbours_Å": {"Ge41": "Si49 2.40, Ge36 2.44, Ge56 2.45, Ge33 2.45", "Si49": "O80 1.66, Si42 2.36, Ge41 2.40, Ge52 2.47"}, "hirshfeld_charges_e": {"Ge41": -0.02, "Si49": 0.18}, "gap_eV": {"r²SCAN+rVV10": 1.63, "HSE06-D3(BJ)": 2.02}, "band_edges_from_the_vacuum_eV": {"r²SCAN+rVV10": {"highest_filled": -4.92, "lowest_empty": -3.29}, "HSE06-D3(BJ)": {"highest_filled": -5.15, "lowest_empty": -3.13}}, "dipole_e_Å": 0.1}, {"state": "the arriving gas", "is": "a molecule of H₂O", "lengths_Å": {"O82–H83": 0.96}, "stiff_vibrations_per_cm": [1629, 3778, 3882], "bonded_neighbours_Å": {"O82": "H83 0.96, H84 0.96", "H83": "O82 0.96"}, "hirshfeld_charges_e": {"O82": -0.31, "H83": 0.15}, "homo_lumo_gap_eV": {"r²SCAN+rVV10": 7.19, "HSE06-D3(BJ)": 7.95}}, {"state": "the adsorbed complex", "is": "a minimum off the path, the lowest that was found with the gas whole, which may lie at another site", "energy_eV": -0.53, "lengths_Å": {"O82–H83": 0.97, "O82–H81": 1.73, "H83–H77": 1.95}, "stiff_vibrations_per_cm": [1589, 2080, 2089, 3411, 3700, 3819], "bonded_neighbours_Å": {"H77": "Ge54 1.56", "H81": "O80 0.98", "O82": "H84 0.96, H83 0.97", "H83": "O82 0.97"}, "hirshfeld_charges_e": {"H77": -0.06, "H81": 0.11, "O82": -0.23, "H83": 0.13}, "gap_eV": {"r²SCAN+rVV10": 1.64, "HSE06-D3(BJ)": 2.04}, "dipole_e_Å": -0.12}, {"state": "the path's start", "is": "a minimum", "energy_eV": -0.4, "lengths_Å": {"Si49–O82": 3.66, "Ge41–H83": 5.51, "O82–H83": 0.96, "Si49–Ge41": 2.4}}, {"state": "the saddle", "is": "a saddle", "energy_eV": 0.95, "lengths_Å": {"Si49–O82": 1.82, "Ge41–H83": 2.01, "O82–H83": 1.06, "Si49–Ge41": 3.17}, "angles_deg": {"H83–O82–Si49": 97, "Ge41–Si49–O82": 67, "O82–H83–Ge41": 151, "Si49–Ge41–H83": 44}, "stiff_vibrations_per_cm": [2034, 2043, 2124, 3673, 3805], "bonded_neighbours_Å": {"Ge41": "Ge36 2.43, Ge33 2.44, Ge56 2.46", "Si49": "O80 1.67, O82 1.82, Si42 2.37, Ge52 2.44", "O82": "H84 0.97, H83 1.06, Si49 1.82", "H83": "O82 1.06"}, "hirshfeld_charges_e": {"Ge41": -0.08, "Si49": 0.27, "O82": -0.14, "H83": 0.08}, "gap_eV": {"r²SCAN+rVV10": 1.48, "HSE06-D3(BJ)": 1.85}, "dipole_e_Å": 0.33}, {"state": "the path's end", "is": "a minimum", "energy_eV": -0.22, "lengths_Å": {"Si49–O82": 1.65, "Ge41–H83": 1.54, "O82–H83": 2.25, "Si49–Ge41": 3.61}, "stiff_vibrations_per_cm": [2053, 2053, 2098, 3788, 3800], "bonded_neighbours_Å": {"Ge41": "H83 1.54, Ge36 2.40, Ge33 2.41, Ge56 2.43", "Si49": "O82 1.65, O80 1.66, Si42 2.44, Ge52 2.45", "O82": "H84 0.96, Si49 1.65", "H83": "Ge41 1.54"}, "hirshfeld_charges_e": {"Ge41": 0.05, "Si49": 0.31, "O82": -0.29, "H83": -0.08}, "gap_eV": {"r²SCAN+rVV10": 1.75, "HSE06-D3(BJ)": 2.15}, "dipole_e_Å": 0.08}]}, "structures": {"about": "Positions in Å of the reacting groups and the atoms that hold them, with the vacuum along +z. The minima and saddles are r²SCAN+rVV10's. The slab is periodic in its plane, so two bonded atoms may be printed a cell apart.", "the path's start": "Ge33 2.73 5.49 12.61; Ge36 5.54 2.78 12.38; Ge41 4.22 4.09 13.95; Si42 6.99 6.85 13.87; Si49 6.08 5.07 15.11; Ge52 7.79 3.31 15.16; Ge56 3.25 2.18 15.14; O80 5.73 5.60 16.66; O82 5.62 8.40 16.55; H83 4.78 8.73 16.87; H84 5.62 7.46 16.78", "the saddle": "Ge33 2.73 5.42 12.60; Ge36 5.53 2.84 12.42; Ge41 4.27 4.18 14.03; Si42 7.05 6.87 13.92; Si49 6.75 5.29 15.66; Ge52 7.89 3.18 15.21; Ge56 3.25 2.21 15.09; O80 7.51 5.73 17.09; O82 5.17 5.56 16.52; H83 4.54 5.08 15.80; H84 5.11 5.20 17.42", "the path's end": "Ge33 2.66 5.49 12.53; Ge36 5.55 2.77 12.34; Ge41 4.11 4.03 13.79; Si42 7.03 6.83 14.04; Si49 6.75 5.28 15.91; Ge52 7.90 3.22 15.26; Ge56 3.26 2.20 15.15; O80 7.70 5.76 17.19; O82 5.29 5.24 16.68; H83 5.06 5.03 14.46; H84 5.40 5.36 17.63"}, "run_times": ["relaxations with the learned potential PET-MAD and D3(BJ) (81 atoms): 56 s on 8 vCPUs (AMD EPYC).", "search for the step's paths with the learned potential PET-MAD and D3(BJ) (84 atoms): 2,656 s on 16 vCPUs (AMD EPYC).", "starts for a second search with the learned potential PET-MAD and D3(BJ) (84 atoms): 210 s on 8 vCPUs (AMD EPYC).", "searches for saddles and their ends with a learned potential, and not DFT (84 atoms): 57 s on one shared H100.", "single points on a second search's paths with the learned potential PET-MAD and D3(BJ) (84 atoms): 66 s on 4 vCPUs (AMD EPYC).", "search for the lowest product with the learned potential PET-MAD and D3(BJ) (84 atoms): 242 s on 16 vCPUs (AMD EPYC).", "first guesses at the step's saddles with the learned potential PET-MAD and D3(BJ) (84 atoms): 275 s on 16 vCPUs (AMD EPYC).", "relaxations with a learned potential, and not DFT (84 atoms): 38 s on one shared H100.", "checks of the proposed structures with the learned potential PET-MAD and D3(BJ) (84 atoms): 23 s on 8 vCPUs (AMD EPYC).", "single points of a molecule or a capped cluster in HSE06-D3(BJ), ωB97M-V, r²SCAN+rVV10, in a triple-zeta basis, in PySCF, 4 runs (26 to 29 atoms): 305 to 496 s each on 16 vCPUs (AMD EPYC, Intel Xeon).", "single points of a molecule or a capped cluster in HSE06-D3(BJ), ωB97M-V, r²SCAN+rVV10, in a triple-zeta basis, in PySCF (3 atoms): 12 s on 8 vCPUs (AMD EPYC)."]}